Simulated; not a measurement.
{"title": "GaCl(g) → GaCl*, on GaN(0001)-2×2 with Ga adatoms", "sort": "adsorption of a growth species", "process": "epitaxy on GaN from the vapour, or its doping, pretreatment or contamination", "equation": "GaCl(g) → GaCl*", "surface": "GaN(0001)-2×2 with Ga adatoms: the face that ends in Ga, with one adatom over a second-layer atom (the T4 site) and one rest atom in each 2×2 unit. It is clean. In the equation, * marks a group on the surface.", "molecules": ["gallium monochloride"], "series": [{"series": "adsorption of a growth species, as the reaction changes (crystal: GaN; face: (0001)-2×2 with metal adatoms; cover: none)", "what_changes": "the reaction", "here": "GaCl(g) → GaCl*"}, {"series": "adsorption of a growth species, as the crystal changes (reaction: GaCl(g) → GaCl*; face: (0001)-2×2 with metal adatoms; cover: none)", "what_changes": "the crystal", "here": "GaN"}, {"series": "adsorption of a growth species, as the face changes (reaction: GaCl(g) → GaCl*; crystal: GaN; cover: none)", "what_changes": "the face", "here": "(0001)-2×2 with metal adatoms"}], "method": {"slab": "The slab has 8 atomic layers, and was built at the bulk's r²SCAN+rVV10 lattice constants. Its lowest two layers are held, as is the underside's ending of H on three dangling bonds in four and BF₃ on the fourth. The top's reconstruction and cover were chosen, and weren't tested against others. For this record DFT relaxed all but the 45 held atoms of the slab's 120 (Ga₅₁B₃N₄₈H₉F₉), in a periodic cell of 11.01 by 11.01 Å at 120° (1.05 nm²) that is 27.5 Å high.", "dft": "Plane-wave PAW DFT in our DFT code, with a cutoff of 570 eV (around which the plane waves fade out), a 2×2 mesh of k-points shifted from Γ by 0.5 and 0.5 of a step, Gaussian smearing of 0.02 eV and a dipole correction. Each gas is one molecule in a box, at the same cutoff. Structures were converged on r²SCAN+rVV10's own forces, to 0.03 eV/Å unless a doubt says otherwise, by our optimiser, in which a learned potential only chooses the next point. Each energy is then a single point with a search for lower electronic states, magnetic ones included. The values in HSE06-D3(BJ), rev-vdW-DF2, RPBE and ωB97M-V are such single points on r²SCAN+rVV10's structures, and not those methods' own minima or saddles. RPBE has no dispersion term, so can put a state that dispersion binds, as it does a large adsorbed molecule, far too high.", "search": "Where a state's sites or forms were searched, that was done with the potential PET-MAD (PET-MAD-S 1.6, learned from r²SCAN without spin), with D3(BJ) added. DFT relaxed the lowest few, and its lowest is given, passing over any that were seen to have split or swapped atoms. A lower form may exist."}, "known_errors": ["This sort of step hasn't been checked against measurements. Where 17 of our saddles' energies from the gas were set against experiments, mostly for small molecules on silicon and metals, r²SCAN+rVV10 was off by 0.38 eV on average (70% of their mean size), and too low in 16. On the same structures the error was 0.30 eV (55%) in rev-vdW-DF2, 0.28 eV (51%) in RPBE.", "On our structures, mostly of non-metals, VASP's single points repeated 133 of r²SCAN+rVV10's barriers to 0.008 eV on average (1% of their mean size), and 159 reaction energies to 0.012 eV (1%). A finer k-mesh moved such values by under 0.01 eV on average (under 1%), and by 0.17 eV at most.", "Energies are electronic ones, extrapolated to no smearing, with no zero-point, thermal or entropy terms and no spin–orbit coupling. They hold for this slab and coverage, and the slab's size wasn't varied for this case."], "values": [{"quantity": "adsorption energy", "definition": "The energy with the molecule in the lowest place that was found, less that of the surface and the molecule apart, so it's negative where it binds. No path from the gas was calculated.", "eV": {"r²SCAN+rVV10": -1.98, "HSE06-D3(BJ)": -2.06, "rev-vdW-DF2": -1.54, "RPBE": -1.07}, "agreement": "The slab's 3 methods with dispersion agree on the sign, and span 0.52 eV, or 26% of r²SCAN+rVV10's value. RPBE, without dispersion, has the same sign as r²SCAN+rVV10."}], "states": {"about": "All of these are r²SCAN+rVV10's, unless a key names another method. An atom's number is its place in the cell, and a bonded neighbour is any atom within about 1.3 times the sum of the covalent radii, which at a saddle can be a mere contact. A slab's gap and edges are those of the whole thin slab at its k-points, surface states and underside included, so they aren't the material's own. Those points omit Γ, so they can overstate even the slab's gap, and serve only to compare states. Where a molecule has no bound empty level, its LUMO is a state of its box. The dipole is the whole cell's, and is positive where its positive end is on top.", "each": [{"state": "the surface", "formula": "Ga₅₁B₃N₄₈H₉F₉", "forms_relaxed_by_dft": 1, "gap_eV": {"r²SCAN+rVV10": 1.21, "HSE06-D3(BJ)": 1.7}, "band_edges_from_the_vacuum_eV": {"r²SCAN+rVV10": {"highest_filled": -4.92, "lowest_empty": -3.71}, "HSE06-D3(BJ)": {"highest_filled": -5.02, "lowest_empty": -3.32}}, "dipole_e_Å": 1.11}, {"state": "GaCl in the gas", "formula": "GaCl", "bonded_neighbours_Å": {"Ga1": "Cl2 2.20", "Cl2": "Ga1 2.20"}, "bader_charges_e": {"Ga1": 0.65, "Cl2": -0.65}, "homo_lumo_gap_eV": {"r²SCAN+rVV10": 4.64, "HSE06-D3(BJ)": 5.15}}, {"state": "GaCl on the surface", "formula": "Ga₅₂B₃N₄₈H₉ClF₉", "forms_relaxed_by_dft": 6, "bonded_neighbours_Å": {"Ga121": "Cl122 2.17, Ga8 2.43, Ga119 2.55, Ga4 3.00, Ga6 3.00", "Cl122": "Ga121 2.17"}, "bader_charges_e": {"Ga121": 0.51, "Cl122": -0.6}, "gap_eV": {"r²SCAN+rVV10": 1.15, "HSE06-D3(BJ)": 1.62}, "band_edges_from_the_vacuum_eV": {"r²SCAN+rVV10": {"highest_filled": -5.38, "lowest_empty": -4.22}, "HSE06-D3(BJ)": {"highest_filled": -5.49, "lowest_empty": -3.87}}, "dipole_e_Å": 0.84, "positions_Å": "Ga4 6.43 1.62 16.46; Ga6 3.69 3.20 16.46; Ga8 6.42 4.76 16.47; Ga119 4.53 1.49 18.22; Ga121 5.79 3.68 18.55; Cl122 5.75 3.60 20.72"}]}, "run_times": ["relaxations with the learned potential PET-MAD and D3(BJ) (122 atoms): 111 s on 8 vCPUs (Intel Xeon).", "r²SCAN+rVV10 relaxation in our DFT code, with the learned potential PET-MAD choosing the steps, 7 runs (120 to 122 atoms): 130 to 369 s each on 16 vCPUs (AMD EPYC).", "r²SCAN+rVV10 single point in our DFT code, with a search for lower electronic states, 7 runs (120 to 122 atoms): 298 to 358 s each on 16 vCPUs (AMD EPYC).", "rev-vdW-DF2 single point in our DFT code, with a search for lower electronic states, 2 runs (120 to 122 atoms): 186 to 195 s each on 16 vCPUs (AMD EPYC).", "RPBE single point in our DFT code, with a search for lower electronic states, 2 runs (120 to 122 atoms): 190 to 199 s each on 16 vCPUs (AMD EPYC).", "HSE06-D3(BJ) single point in our DFT code, with a search for lower electronic states, 2 runs (120 to 122 atoms): 24 to 34 s each on one H200.", "ωB97M-V single point in our DFT code, with a search for lower electronic states (120 atoms): 62 s on one H200.", "r²SCAN+rVV10 relaxation of a molecule in our DFT code, with the learned potential PET-MAD choosing the steps (2 atoms): 22 s on 8 vCPUs (AMD EPYC).", "r²SCAN+rVV10 single point of a molecule in our DFT code, with a search for lower electronic states (2 atoms): 35 s on 8 vCPUs (AMD EPYC).", "rev-vdW-DF2 single point of a molecule in our DFT code, with a search for lower electronic states (2 atoms): 21 s on 8 vCPUs (AMD EPYC).", "RPBE single point of a molecule in our DFT code, with a search for lower electronic states (2 atoms): 11 s on 8 vCPUs (AMD EPYC).", "HSE06-D3(BJ) single point of a molecule in our DFT code, with a search for lower electronic states (2 atoms): 19 s on 8 vCPUs (AMD EPYC).", "ωB97M-V single point of a molecule in our DFT code, with a search for lower electronic states (2 atoms): 43 s on 8 vCPUs (AMD EPYC)."]}